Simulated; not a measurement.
{"formula": "ScCu3Zn9", "space_group": "C2/m", "property": "plasma frequency and Fermi velocity", "method": {"name": "r²SCAN", "program": "The DFT code and BoltzTraP2 26.3.1", "known_error": "In our tests on 28 metals, its plasma frequencies missed the measured ones by 13% in the median and were mostly too high, most of all in the magnets Fe and FeSn, at 1.7 and 2.6 times the measured."}, "notes": ["BoltzTraP2 interpolated the bands from 7251 irreducible k-points. The sums over the Fermi surface are at 300 K, without spin–orbit coupling. The plasma frequency is Drude's, unscreened. All electrons are taken to have one mean free path λ, which isn't calculated. Correlations that make electrons heavier are left out."], "structure": {"cell": {"a": 4.889, "b": 12.213, "c": 6.567, "beta": 111.92}, "sites": [["Sc", "2a", 0, 0, 0], ["Cu", "2c", 0, 0, 0.5], ["Cu", "4e", 0.25, 0.25, 0], ["Zn", "2d", 0, 0.5, 0.5], ["Zn", "8j", 0.1093, 0.3919, 0.2123], ["Zn", "8j", 0.1659, 0.1752, 0.3434]], "relaxed_in": "r²SCAN", "starting_structure": "a calculated one from the Alexandria database"}, "values": {"plasma_frequency_eV": 5.14, "rms_fermi_velocity_1e5_m_per_s": 5.96, "resistivity_times_mean_free_path_1e-16_ohm_m2": 12.0, "lowest_plasma_frequency_eV": 5.0, "highest_plasma_frequency_eV": 5.34, "resistivity_times_mean_free_path_along_best_axis_1e-16_ohm_m2": 11.4, "resistivity_times_mean_free_path_along_worst_axis_1e-16_ohm_m2": 12.6}, "ground_state": {"method": "r²SCAN", "program": "dft", "energy_above_hull_meV_per_atom": 0, "magnetic_order": "none"}, "notes_on_the_results": {"notes": ["The plasma frequency is 5.34 eV at 8° from the normal to the bc plane, 5.08 at 8° from c and 5.00 along b, with a root mean square of 5.14. On their own k-mesh, these sums have 0.40 states per eV and atom at the Fermi level.", "The resistivity times λ is 11.4 × 10⁻¹⁶ Ω m² at 3° from the normal to the bc plane, 12.1 at 3° from c and 12.6 along b, with a harmonic mean of 12.0."]}, "run_times": {"this_property": ["r²SCAN single point with band energies, 15 runs (13 atoms, 288 k-points): from 18 s (bands at 124 k-points) to 46 s (bands at 1,209 k-points) on 16 vCPUs (AMD EPYC), summing to 9.0 min.", "BoltzTraP2, band interpolation and Boltzmann transport, 4 runs (13 atoms, 7 bands): from 7 s (124 irreducible k-points) to 42 s (2,529 irreducible k-points) on 4 vCPUs (AMD EPYC), summing to 69 s.", "BoltzTraP2, band interpolation and Boltzmann transport (13 atoms, 7 bands, 7,251 irreducible k-points): 2.1 min on 32 vCPUs (AMD EPYC).", "Together these used 3.6 vCPU-hours."]}}